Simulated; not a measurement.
{"formula": "MgGeO3", "space_group": "Pbca", "property": "band gap", "method": {"name": "HSE06, without phonons or spin–orbit coupling, but for the values that name the coupling", "program": "dft"}, "notes": ["The remaining notes are on the crystal's structure and ground state.", "A real form can lie above another if it is made at high pressure or temperature. DFT can also misrank two forms, as r²SCAN puts rutile above anatase, and hcp Co above bcc."], "caution": "The crystal's structure or ground state is in some doubt; see the notes after the results.", "structure": {"cell": {"a": 5.344, "b": 18.852, "c": 8.947}, "sites": [["Mg", "8c", 0.1506, 0.1233, 0.1569], ["Mg", "8c", 0.1583, 0.1222, 0.5115], ["Ge", "8c", 0.0406, 0.7293, 0.6547], ["Ge", "8c", 0.1939, 0.0278, 0.8398], ["O", "8c", 0.0195, 0.6791, 0.1596], ["O", "8c", 0.0335, 0.6871, 0.4853], ["O", "8c", 0.1283, 0.5557, 0.678], ["O", "8c", 0.1616, 0.1931, 0.7085], ["O", "8c", 0.1696, 0.5696, 0.988], ["O", "8c", 0.184, 0.5647, 0.3379]], "relaxed_in": "r²SCAN", "starting_structure": "a calculated one from the Materials Project"}, "values": {"band_gap_eV": 4.99, "gap_type": "direct", "valence_top_at": "Γ", "conduction_bottom_at": "Γ", "least_direct_gap_eV": 4.99, "band_gap_with_spin_orbit_eV": 4.99}, "measured": ["Measured: optical gap 5.68 eV (polycrystal, 295 K, diffuse reflectance)."], "ground_state": {"method": "r²SCAN", "program": "dft", "energy_above_hull_meV_per_atom": 6, "band_gap_eV": 3.84, "magnetic_order": "none"}, "notes_on_the_results": {"notes": ["Spin–orbit coupling doesn't change the gap in r²SCAN on this structure, and so is taken not to change HSE06's.", "The remaining notes are on the crystal's structure and ground state.", "The crystal lies 6 meV per atom above another structure of this formula, a measured one (COD 9000963) in space group C2/c."], "on_the_method": {"known_error": "In our tests on crystals other than halides to which it gave 4 to 6 eV, HSE06 missed 14 measured band gaps by 0.4 eV on average, nearly always too narrow, and 28 edges of absorption by as much, either way."}}, "run_times": {"this_property": ["HSE06 single point with band energies (80 atoms, 8 k-points, bands at 4 k-points): 89 s on 32 vCPUs (AMD EPYC).", "r²SCAN+SOC single point with band energies (80 atoms, 12 k-points, with a search for the band edges over many further k-points): 96 s on 16 vCPUs (AMD EPYC).", "Together these used 73 vCPU-minutes.", "Of these, the runs added for a study of the band edges with spin–orbit coupling (methods run: r²SCAN+SOC) used 26 vCPU-minutes.", "A calculation may also rest on runs that weren't added for it."]}}